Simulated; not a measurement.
{"formula": "RbNiNpSe3", "space_group": "P2_1/m", "property": "Mössbauer parameters", "of": {"nucleus": "237Np"}, "method": {"name": "r²SCAN+rVV10", "program": "dft", "known_error": "In our tests its isomer shifts missed 6 measured ones by 6 mm/s on average, of a range of 92."}, "notes": ["The parameters are for atoms at rest. They are calculated with harder PAW data than usual. Velocities are for the γ ray of 59.54 keV. The coupling is eQVzz, for the ground level's tabulated quadrupole moment Q of +3886 mb (Stone, IAEA, INDC(NDS)-0833, 2021).", "The isomer shift is against NpAl₂, from the density at the nucleus by a straight line that is fitted to the measured shifts of 6 sites. So few sites, of which only one is in a metal, make the known error itself unsure. The one of Np(VI) was missed by 16 mm/s when it was left out of the fit. We haven't compared this nucleus's calculated couplings with measured ones.", "Spin–orbit coupling is left out, which can move the gradients at and beside Np. In our tests it moved some heavy elements' by next to nothing, and Bi's in Bi₂Se₃ by over half.", "The gradients are those of the magnetic state, whose order, uneven filling of the orbitals or slight distortion can give a site a gradient or an asymmetry that the structure's symmetry forbids.", "The remaining notes are on the crystal's structure and ground state.", "A partly filled 5f shell has several states in r²SCAN, and a calculation can end in one that is up to 0.1 eV per atom above the lowest, with another gap and another ranking of the magnetic orders.", "The ground state's moments on neptunium are the spins alone, without the orbital moments that spin–orbit coupling brings. The real moments on neptunium, and their order, may be quite different, or they may vanish.", "r²SCAN puts the filled 5f levels of neptunium too high and the empty ones too low, which can close a gap.", "Without a U, r²SCAN+rVV10 can turn an insulating sulfide or selenide with moments into a metal, as r²SCAN did GaV₄S₈ in our tests, though most such metals had no gap in HSE06 either.", "r²SCAN+rVV10 can give a metal moments that are too large, or that the real one lacks, and can choose the wrong order."], "caution": "The crystal's structure or ground state is in some doubt; see the notes after the results.", "structure": {"cell": {"a": 9.378, "b": 4.092, "c": 9.511, "beta": 108.59}, "sites": [["Rb", "2e", 0.1982, 0.25, 0.2371], ["Ni", "2e", 0.0785, 0.25, 0.5883], ["Np", "2e", 0.6751, 0.25, 0.1578], ["Se", "2e", 0.1171, 0.25, 0.8519], ["Se", "2e", 0.5401, 0.25, 0.8364], ["Se", "2e", 0.8135, 0.25, 0.471]], "relaxed_in": "r²SCAN+rVV10", "starting_structure": "a calculated one from the Alexandria database"}, "values": {"sites": {"Np": {"isomer_shift_mm_per_s": 11, "quadrupole_coupling_mm_per_s": null}}}, "ground_state": {"method": "r²SCAN+rVV10", "program": "dft", "energy_above_hull_meV_per_atom": 30, "magnetic_order": "antiferromagnetic", "kind_of_order_is_decided_in_this_method": false}, "notes_on_the_results": {"notes": ["At Np the calculation gives a quadrupole coupling eQVzz of +14.74 mm/s, from Vzz = +7.53 at 36° to its shortest bond (to Se) and η = 0.20 (a coarser mesh of k-points changes it by 1.45 mm/s), with Vzz in 10²¹ V/m².", "No quadrupole coupling is given as a value, since the f shell may be partly filled, and this calculation can't be relied on for which of its orbitals are filled.", "No hyperfine field is given, since at Np it usually comes mostly from the 5f electrons' orbital moment, which needs spin–orbit coupling.", "The remaining notes are on the crystal's structure and ground state.", "The magnetic order is undecided, since the lowest states are too close to rank with confidence."]}, "run_times": {"this_property": ["r²SCAN+rVV10 single point with electric field gradients, with its SCF unconverged, 2 runs (24 atoms, spin-polarised, 800 eV cutoff): 19 min (144 k-points) and 35 min (264 k-points) on 32 vCPUs (Intel Xeon).", "r²SCAN+rVV10 single point with electric field gradients, 2 runs (24 atoms, spin-polarised, 800 eV cutoff): 4.0 min (144 k-points) and 26 min (264 k-points) on 32 vCPUs.", "Together these used 45 vCPU-hours."]}}